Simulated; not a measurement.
{"formula": "Mg6Pt2Sn", "space_group": "Immm", "property": "plasma frequency and Fermi velocity", "method": {"name": "r²SCAN", "program": "The DFT code and BoltzTraP2 26.3.1", "known_error": "In our tests on 28 metals, its plasma frequencies missed the measured ones by 13% in the median and were mostly too high, most of all in the magnets Fe and FeSn, at 1.7 and 2.6 times the measured."}, "notes": ["BoltzTraP2 interpolated the bands from 4913 irreducible k-points. The sums over the Fermi surface are at 300 K, without spin–orbit coupling. The plasma frequency is Drude's, unscreened. All electrons are taken to have one mean free path λ, which isn't calculated. Correlations that make electrons heavier are left out."], "structure": {"cell": {"a": 8.63, "b": 8.504, "c": 10.08}, "sites": [["Mg", "8l", 0, 0.2899, 0.2484], ["Mg", "8m", 0.1849, 0, 0.1557], ["Mg", "8n", 0.3006, 0.3139, 0], ["Pt", "4g", 0, 0.1844, 0], ["Pt", "4i", 0, 0, 0.3614], ["Sn", "2b", 0, 0.5, 0.5], ["Sn", "2d", 0.5, 0, 0.5]], "relaxed_in": "r²SCAN", "starting_structure": "a calculated one from the Alexandria database"}, "values": {"plasma_frequency_eV": 3.57, "rms_fermi_velocity_1e5_m_per_s": 5.17, "resistivity_times_mean_free_path_1e-16_ohm_m2": 21.6, "lowest_plasma_frequency_eV": 3.43, "highest_plasma_frequency_eV": 3.66, "resistivity_times_mean_free_path_along_best_axis_1e-16_ohm_m2": 20.9, "resistivity_times_mean_free_path_along_worst_axis_1e-16_ohm_m2": 22.9}, "ground_state": {"method": "r²SCAN", "program": "dft", "energy_above_hull_meV_per_atom": 75, "magnetic_order": "none"}, "notes_on_the_results": {"notes": ["The plasma frequency is 3.66 eV along b, 3.60 along c and 3.43 along a, with a root mean square of 3.57. On their own k-mesh, these sums have 0.37 states per eV and atom at the Fermi level.", "The resistivity times λ is 20.9 × 10⁻¹⁶ Ω m² along c, 21.0 along b and 22.9 along a, with a harmonic mean of 21.6."]}, "run_times": {"this_property": ["r²SCAN single point with band energies, 16 runs (18 atoms, 5×5×5 k-mesh): from 13 s (bands at 244 k-points) to 2.3 min (bands at 982 k-points) on 16 vCPUs, summing to 11 min.", "BoltzTraP2, band interpolation and Boltzmann transport, 5 runs (18 atoms): from 3 s (6 bands, 38 irreducible k-points) to 15 s (7 bands, 1,728 irreducible k-points) on 4 vCPUs (Intel Xeon), summing to 33 s.", "BoltzTraP2, band interpolation and Boltzmann transport (18 atoms, 7 bands, 4,913 irreducible k-points): 74 s on 32 vCPUs (AMD EPYC).", "Together these used 3.7 vCPU-hours."]}}